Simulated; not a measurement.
{"formula": "Al2SbP", "space_group": "I-42d", "property": "Mössbauer parameters", "of": {"nucleus": "121Sb"}, "method": {"name": "r²SCAN+rVV10", "program": "dft", "known_error": "In our tests its isomer shifts missed 16 measured ones by 0.5 mm/s on average, and its quadrupole couplings missed 83 measured ones of various elements, three of them Sb's, by 10% in the median."}, "notes": ["The parameters are for atoms at rest. Velocities are for the γ ray of 37.13 keV. The coupling is eQVzz, for the ground level's tabulated quadrupole moment Q of −543 mb (Stone, IAEA, INDC(NDS)-0833, 2021).", "The isomer shift is against InSb, from the density at the nucleus by a straight line that is fitted to the measured shifts of 16 sites. In our tests that line put InSb itself at +0.47 mm/s, and not at zero. How well it ranks similar crystals hasn't been tested.", "Spin–orbit coupling is left out, which can move the gradients at and beside Sb. In our tests it moved some heavy elements' by next to nothing, and Bi's in Bi₂Se₃ by over half.", "The remaining notes are on the crystal's structure and ground state.", "The gap in r²SCAN+rVV10 is typically 20 to 30% too narrow, by our tests."], "structure": {"cell": {"a": 5.814, "c": 11.541}, "sites": [["Al", "8d", 0.2879, 0.25, 0.125], ["Sb", "4a", 0, 0, 0], ["P", "4b", 0, 0, 0.5]], "relaxed_in": "r²SCAN+rVV10", "starting_structure": "a calculated one from the Alexandria database"}, "values": {"sites": {"Sb": {"isomer_shift_mm_per_s": 1.58, "quadrupole_coupling_mm_per_s": 0.71, "Vzz_1e21_V_per_m2": -1.63, "asymmetry": 0, "Vzz_axis": "along c"}}}, "ground_state": {"method": "r²SCAN+rVV10", "program": "dft", "energy_above_hull_meV_per_atom": 36, "magnetic_order": "none"}, "notes_on_the_results": {"notes": ["By Löwdin's projections, Sb's valence shell holds 1.40 s and 3.67 p electrons, of which the p orbital along the axis of Vzz holds 1.23 electrons, and the two across it 1.22 each on average. These counts move charge from anions to cations, so they compare only between sites with like neighbours, and to about 0.03 electron. In our tests an imbalance of under 0.2 electron followed the gradient poorly. In a few test crystals an s electron was worth about −19 mm/s of shift, and a p electron +1."]}, "run_times": {"this_property": ["r²SCAN+rVV10 single point with electric field gradients (8 atoms, 200 k-points): 13 s on 4 vCPUs (AMD EPYC).", "r²SCAN+rVV10 single point (8 atoms, 200 k-points): 12 s on 4 vCPUs (AMD EPYC).", "Together these used 1.7 vCPU-minutes."]}}